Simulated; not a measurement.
{"formula": "CaCuSbSe3", "space_group": "P2_1/m", "property": "spin–orbit splittings at the band edges", "method": {"name": "r²SCAN with spin–orbit coupling", "program": "our DFT code", "known_error": "In our tests on 11 semiconductors with no atom heavier than tellurium, r²SCAN's split-off energies were typically 5% under the measured ones (in Carrier and Wei, arXiv:cond-mat/0403409), while its gaps are usually too narrow, and its spin splittings have had only one test against measurement (Sakano et al., arXiv:1205.3005)."}, "notes": ["The bands, and so the gap, were made self-consistent with spin–orbit coupling, with no atom moved.", "The crystal has an inversion, which with time reversal keeps every level twofold, so no band's spins are split.", "Coordinates of k are in the reciprocal axes of the conventional cell.", "The remaining notes are on the crystal's structure and ground state.", "r²SCAN puts Cu's and Ag's filled d levels too high, so such a compound's gap is typically 0.6 to 1.1 eV too narrow, and can close.", "With spin–orbit coupling a gap in r²SCAN is usually too narrow, so it needn't be nearer the real one than the gap without."], "structure": {"cell": {"a": 8.451, "b": 4.002, "c": 8.804, "beta": 101.53}, "sites": [["Ca", "2e", 0.1745, 0.25, 0.2443], ["Cu", "2e", 0.073, 0.25, 0.5743], ["Sb", "2e", 0.6667, 0.25, 0.1598], ["Se", "2e", 0.1022, 0.25, 0.8702], ["Se", "2e", 0.5811, 0.25, 0.8341], ["Se", "2e", 0.7755, 0.25, 0.495]], "relaxed_in": "r²SCAN", "starting_structure": "a calculated one from the Alexandria database"}, "values": {"r²SCAN_gap_without_the_coupling_eV": 0.85, "r²SCAN_gap_with_the_coupling_eV": 0.74, "valence_top_at": "zone-boundary point k = (0, 0, 0.5)", "conduction_bottom_at": "near k = (0.52, 0, −0.19)", "valence_spin_splitting_meV": 0, "valence_spin_splitting_coefficient_α_eV_Å": 0, "conduction_spin_splitting_meV": 0, "conduction_spin_splitting_coefficient_α_eV_Å": 0}, "ground_state": {"method": "r²SCAN", "program": "our DFT code", "energy_above_hull_meV_per_atom": 84, "magnetic_order": "none"}, "repeats": [{"of": "a study of the band edges with spin–orbit coupling", "report": ["VASP calculated the crystal again in r²SCAN with spin–orbit coupling, self-consistently and with no atom moved. VASP's levels were taken at the k-points of our DFT code's edges. The bands without the coupling are our DFT code's.", "Band gap with the coupling: 0.74 eV, indirect, from the zone-boundary point k = (0, 0, 0.5) to a point near k = (0.52, 0, −0.19). At the conduction edge's k-point the direct gap is only 31 meV wider. Here k is in the reciprocal axes of the conventional cell.", "Without the coupling, neither edge is a threefold level that lies clear of the other bands, so no split-off energy is given.", "The crystal has an inversion, which with time reversal keeps every level twofold, so no band's spins are split."]}], "notes_on_the_results": {"notes": ["Without the coupling, neither edge is a threefold level that lies clear of the other bands, so no split-off energy is given."]}, "run_times": {"this_property": ["Our DFT code, r²SCAN+SOC single point with band energies (12 atoms, 48 k-points, with a search for the band edges over many further k-points): 12 s on 16 vCPUs (AMD EPYC)."]}}